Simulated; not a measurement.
{"formula": "Na2MgSi5O12", "space_group": "P2/c", "property": "point defect", "of": {"defect": "Na vacancy", "site": ["Na", "2e", 0, 0.052, 0.25]}, "method": {"name": "r²SCAN supercell at one k-point, searched from several starting structures in PBEsol, corrected for its size, and set against HSE06's band edges", "program": "VASP 6.6.1, with our DFT code for the band edges and the permittivity, and pydefect 0.10.1 for the correction", "known_error": "This sort of defect wasn't checked systematically, but donors' levels deeper than 0.1 eV were 0.4 eV from measured ones on average, and anion vacancies' 0.6 eV, and localised holes were up to 0.8 eV too deep; formation energies were 0.5 eV off for Schottky and Frenkel pairs, nearly all in halides, and a like calculation of neutral oxygen vacancies was 0.8 eV off."}, "notes": ["Charges from +1 to −1 were calculated, in a supercell of 120 atoms whose images lie 10.1 Å apart. There, at one mean-value k-point, away from Γ, VASP relaxed nine defect structures with PBEsol, and then, with r²SCAN, the best at each charge that the defect held. A relaxation stops, often at its first step in the second functional, once it is predicted to gain under 4 meV more in the first or 8 meV in the second, and that gain is counted. One that runs out of steps may have up to 50 meV left. The size correction (after Kumagai and Oba) uses a static permittivity of 6.5 to 7.7 by axis. Of two sites it is on the one that is lowest at a charge of −1, by 0.13 eV in PBEsol. Its other charges were started only there, and on another site its levels may differ.", "The remaining notes are on the crystal's structure and ground state.", "The gap in r²SCAN is typically 20 to 30% too narrow, by our tests."], "caution": "Some of these results are doubtful; see the notes after them.", "values": {"host_band_gap_eV": 7.0, "stable_charges": [0, -1], "further_charges_may_be_stable": true, "transition_levels": [{"charges": "0/-1", "above_valence_band_eV": 1.8, "below_conduction_band_eV": 5.2, "kind": "hole localised at the defect"}], "formation_energy_with_fermi_level_at_valence_band_top_eV": {"0": 1.82, "-1": 3.62}, "formation_energy_with_fermi_level_in_mid_gap_eV": 0.12, "growth_for_these_energies": {"favours_the_defect": "most", "chemical_potentials_from_elements_at_0_K_eV": {"Na": -2.66}, "in_equilibrium_with": ["the phases into which the crystal would decompose, in its place", "O₂ gas at 1000 K and 1 bar", "solid SiO₂ from the Materials Project", "solid Na₂Si₂O₅ from the Materials Project"]}, "opposite_growth": {"chemical_potentials_from_elements_at_0_K_eV": {"Na": -0.95}, "in_equilibrium_with": ["the phases into which the crystal would decompose, in its place", "elemental Si", "solid SiO₂ from the Materials Project", "solid Na₂Si₂O₅ from the Materials Project"], "adds_to_formation_energy_eV": 1.72}, "unpaired_electrons": {"0": 1, "-1": 0}, "capture_of_a_carrier": {"charge_before": 0, "captures": "electron", "zero_phonon_line_eV": 5.2, "relaxation_energy_eV": 1.78, "mean_phonon_energy_meV": 71, "huang_rhys_factor": 24.9, "classical_barrier_to_nonradiative_capture_eV": 1.65, "emission_peak_if_radiative_eV": 3.43, "emission_width_at_300_K_eV": 0.89}}, "structure": {"cell": {"a": 5.272, "b": 8.629, "c": 9.236, "beta": 104.62}, "sites": [["Na", "2e", 0, 0.052, 0.25], ["Na", "2f", 0.5, 0.4571, 0.25], ["Mg", "2e", 0, 0.6553, 0.25], ["Si", "2f", 0.5, 0.8469, 0.25], ["Si", "4g", 0.1989, 0.3351, 0.4628], ["Si", "4g", 0.3182, 0.1515, 0.0448], ["O", "4g", 0.0854, 0.2472, 0.0924], ["O", "4g", 0.1929, 0.4942, 0.9018], ["O", "4g", 0.2606, 0.1558, 0.8621], ["O", "4g", 0.3004, 0.307, 0.6439], ["O", "4g", 0.3168, 0.0151, 0.6243], ["O", "4g", 0.3994, 0.2336, 0.3872]], "relaxed_in": "r²SCAN", "starting_structure": "a measured one from the Crystallography Open Database"}, "ground_state": {"method": "r²SCAN", "program": "our DFT code", "energy_above_hull_meV_per_atom": 13, "magnetic_order": "none"}, "notes_on_the_results": {"notes": ["Aligned by the mean electrostatic potential, HSE06's valence-band top lies 0.86 eV below r²SCAN's, and its conduction-band bottom 0.22 eV above r²SCAN's, whose gap is 5.92 eV with the supercell's settings. Unless it is said below, a deep level stays put while those edges move, so its depth changes by that edge's shift.", "At the level (0/−1) the hole is localised on a pair of O that were 3.08 Å apart. Its energy is taken from the orbital that it empties, in the distorted cell with that orbital filled, since r²SCAN would spread it out, and moves with the valence-band top from r²SCAN to HSE06. It isn't known whether the defect can turn positive, since no starting structure put a second hole into the first one's distortion.", "At a charge of −1, its 8 nearest O (at first 2.33 to 2.67 Å away) move about 0.05 Å outwards. At a charge of 0 the defect has the localised hole. It is shared by two O, which close from 3.08 to 2.40 Å and hold 53% and 41% of its orbital.", "These energies put the crystal 13 meV per atom above its competing phases of other formulas, which is within the functional's error, so it is taken as level with them, which narrows the chemical potentials' range or fixes them.", "At a charge of 0 the defect can capture an electron from the conduction-band bottom, which frees 5.20 eV. The atoms then move, by 3.4 amu^½ Å in mass-weighted distance, and give 1.78 eV to phonons, so the emission peaks at 3.43 eV. Of that relaxation, 0.39 eV is the correction for the cell's size, mostly for the ions' polarisation beyond it. The motion and its forces are only those within the cell. By the forces that set off that motion, the phonons' mean energy is 71 meV, and so the Huang–Rhys factor is 25. That makes the band 0.84 eV wide at half its height in the cold, and 0.89 eV at 300 K. The two states' parabolas cross 1.6 eV up, which is the classical barrier to capture without light. Any error in HSE06's gap passes into these energies. Stiff modes rule the phonons' mean energy, so the Huang–Rhys factor is a lower bound. The electron is taken from its band's edge, though by this method it first traps itself in this crystal, by perhaps 0.61 eV, which would lower the zero-phonon line by as much. In our tests in GaN, this method's emission peaks were 0.15 to 0.9 eV too low.", "By this method a hole also traps itself in the perfect crystal, by 1.27 eV, so no more than the rest of its depth binds it to the defect.", "With the Fermi level at the valence-band top, the formation energy is 3.60 eV at a charge of +1. By these runs that charge is never stable, and in a larger cell the defect may not keep it.", "O₂ is taken as no richer than at 1000 K and 1 bar, and all else is at 0 K. With the Fermi level less than 3.38 eV below the conduction-band bottom its energy is below zero, so it would form until it had pushed the Fermi level back.", "HSE06 often makes so wide a gap too narrow, by a few tenths of an eV or, in the widest, by over 2 eV, so levels may lie further from one edge or both than is given, and one just inside the true gap may be missed. The edges' error also passes into the formation energies of charged states, and of those with a shallow or localised carrier."]}, "run_times": {"this_property": ["Our DFT code, r²SCAN single point (40 atoms, 24 k-points): 16 s on 4 vCPUs (AMD EPYC).", "Our DFT code, HSE06 single point with band energies (40 atoms, 16 k-points, bands at 1 k-point): 2.4 min on 16 vCPUs (Intel Xeon).", "Our DFT code, r²SCAN single point with band energies (40 atoms, 54 k-points, bands at 4 k-points): 10 s on 16 vCPUs (Intel Xeon).", "Our DFT code, r²SCAN DFPT Γ-point phonons, permittivity and Born charges with their ground state (40 atoms, 24 k-points, further k-points of its own for the field's response): 1.7 min on 16 vCPUs (AMD EPYC).", "pydefect, finite-size charge corrections, 14 runs: 2 to 7 s each on 4 vCPUs (AMD EPYC), summing to 50 s.", "Its runs, timed or not, include those on the perfect crystal, and any on an element, but not those behind its hull of competing phases."]}}